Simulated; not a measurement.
{"formula": "PbSn3Te4", "space_group": "Cmmm", "property": "a calculation that gave no result", "of": {"calculation": "band gap's change with temperature"}, "method": {"name": "the non-adiabatic theory of Allen, Heine and Cardona, with r²SCAN's electrons and harmonic phonons from displaced atoms in a supercell", "program": "dft"}, "notes": ["The remaining notes are on the crystal's structure and ground state.", "Without spin–orbit coupling, the gap in r²SCAN+rVV10 of a compound of Pb, Bi or Po can be far wider than the real one, as it is in PbTe and Bi₂Te₃.", "With spin–orbit coupling a gap in r²SCAN+rVV10 is usually too narrow, so it needn't be nearer the real one than the gap without."], "structure": {"cell": {"a": 9.016, "b": 12.749, "c": 4.507}, "sites": [["Pb", "2a", 0, 0, 0], ["Sn", "2b", 0.5, 0, 0], ["Sn", "4f", 0.25, 0.25, 0.5], ["Te", "4h", 0.2554, 0, 0.5], ["Te", "4i", 0, 0.2526, 0]], "relaxed_in": "r²SCAN+rVV10", "starting_structure": "a calculated one from the Alexandria database"}, "ground_state": {"method": "r²SCAN+rVV10", "program": "dft", "energy_above_hull_meV_per_atom": 5, "magnetic_order": "none"}, "notes_on_the_results": {"notes": ["The long polar waves need the crystal's Born charges, which couldn't be had. In r²SCAN the least direct gap is under our limit of 0.3 eV, below which the response to a field may not be converged."]}, "run_times": {"this_calculation": ["r²SCAN single point (8 atoms, 128 k-points): 10 s on 4 vCPUs (AMD EPYC).", "r²SCAN DFPT permittivity and Born charges with their ground state (8 atoms, 128 k-points, 686-point k-mesh for the density and further k-points of its own for the field's response): 5.0 min on 16 vCPUs (AMD EPYC).", "The learned potential PET-OMAD, relaxation, and quasi-harmonic phonons in supercells (8-atom unit cell): 87 s on 4 vCPUs (AMD EPYC).", "Together these used 86 vCPU-minutes."]}}